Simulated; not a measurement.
{"formula": "Li2FeGaO4", "space_group": "P2/m", "property": "orbital make-up of the electronic states", "method": {"name": "r²SCAN+U (U = 2.5 eV on Fe), with Löwdin's projections of the states", "program": "our DFT code", "known_error": "In our tests on eleven compounds of Cr to Ni, VASP's U, which acts on other orbitals than our DFT code's, gave the d states 1 to 9 points more of the valence edge, in one made the lowest empty state another band's, and moved the d states' centre up by up to 0.4 eV and the anion's p down by up to 0.6 in the five where those were compared, while another choice of orbitals often changes a share by 10 to 60% of itself."}, "notes": ["Our DFT code projects the states on free atoms' orbitals, made orthogonal by Löwdin's method, and our own script averages over energy, so counts and shares are approximate.", "A shell's centre is the mean energy of the middle 80% of its filled states, over all its element's atoms, and its marks are the means around their 10% and 90% points. Its count includes its share of the bonds, so a formally empty shell has one too.", "What a shell has below the lowest energy that is counted, as in the 2s bands of N, O and F, is left out, so its count can be short.", "Energies are from the valence-band top, and states are counted down to −12 eV, or −17 for Ga 4s. A shell may have gaps between its marks, so its centre is a mean and needn't be a level. Weight in a distant band can pull a mark far out, and the centre too.", "The U lowers the filled states of the shell that it acts on and raises the empty ones, so these figures depend on its size.", "The shares of the highest filled and the lowest empty state are means over any states that are degenerate with them. Those within 0.3 eV can differ, since a flatter band nearby can outweigh that state.", "The rest of the states lies in shells that aren't named, such as most elements' outer s, or in no orbital, as between the atoms. Most metals' empty p shells aren't projected on, so their neighbours' counts and shares take in part of that weight.", "The remaining notes are on the crystal's structure and ground state.", "In our tests on oxides, the gap in r²SCAN with a U missed measured ones by 0.5 eV on average, and was about as often too wide as too narrow.", "r²SCAN+U can choose the wrong magnetic order, or give one to a crystal that really has none."], "structure": {"cell": {"a": 5.092, "b": 2.929, "c": 5.11, "beta": 109.51}, "sites": [["Li", "1a", 0, 0, 0], ["Li", "1e", 0.5, 0.5, 0], ["Fe", "1f", 0, 0.5, 0.5], ["Ga", "1g", 0.5, 0, 0.5], ["O", "2m", 0.2475, 0, 0.7286], ["O", "2n", 0.2626, 0.5, 0.2743]], "relaxed_in": "r²SCAN+U (U = 2.5 eV on Fe)", "starting_structure": "a calculated one, made by putting other elements into a structure from the Materials Project or the Crystallography Open Database and relaxing it with the learned potential PET-OMat"}, "values": {"filled_shells": {"Fe 3d": {"electrons_per_atom": 5.6, "centre_eV": -5.78, "lower_mark_eV": -7.2, "upper_mark_eV": -2.0}, "Ga 4s": {"electrons_per_atom": 0.5, "centre_eV": -5.94, "lower_mark_eV": -7.2, "upper_mark_eV": -4.7}, "Ga 4p": {"electrons_per_atom": 0.7, "centre_eV": -4.12, "lower_mark_eV": -6.0, "upper_mark_eV": -2.3}, "O 2p": {"electrons_per_atom": 5.1, "centre_eV": -2.79, "lower_mark_eV": -5.5, "upper_mark_eV": -0.9}}, "shares_within_0.3_eV_of_the_valence_band_top_percent": {"O 2p": 80, "Fe 3d": 17, "the rest": 2}, "shares_within_0.3_eV_of_the_conduction_band_bottom_percent": {"Fe 3d": 91, "O 2p": 7, "the rest": 2}, "shares_of_the_highest_filled_state_percent": {"O 2p": 82, "Fe 3d": 17, "the rest": 1}, "shares_of_the_lowest_empty_state_percent": {"Fe 3d": 92, "O 2p": 5, "the rest": 3}}, "ground_state": {"method": "r²SCAN+U", "program": "our DFT code", "energy_above_hull_meV_per_atom": 39, "magnetic_order": "antiferromagnetic"}, "run_times": {"this_property": ["Our DFT code, r²SCAN+U single point with density of states (16 atoms, 135 k-points, 1,254-point k-mesh for the density of states, spin-polarised): 54 s on 16 vCPUs (Intel Xeon)."]}}